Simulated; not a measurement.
{"material": "amorphous SiO₂/largely crystalline HfO₂ with an oxide layer of 75% Ta and 25% Sr", "family": "dipole layers between amorphous silica and largely crystalline hafnia", "design": {"dopant": "Ta", "codopant": "Sr", "share": 25}, "added_cations_1e14_per_cm2": {"Sr": 1.81, "Ta": 5.44}, "method": "Learned potentials made this structure. NEP89 quenched the two films, and PET-MAD relaxed them, and then, with every mass set to 25 u, melted the middle of the stack at 5000 K, held it at 3200 K for 4.5 ps, cooled it to 1400 K in 9 ps and then to 100 K, and relaxed it. r²SCAN at 500 eV (PAW, Γ point, dipole correction) then relaxed it for up to 12 steps, towards 0.12 eV/Å. Atoms tagged 0 stayed where the potentials put them, and those tagged 2 moved as one body. The undoped stacks' and crystalline oxides' values were calculated beforehand in the DFT code, with the same PAW files. A threshold shift is the vacuum step of a blank, which is the same stack with a layer of HfO₂, less this stack's.", "check_against_measurements": "This method missed its check: for six elements, differences between mean shifts were 0.32 V off, where 0.25 was allowed and predicting no change gives 0.44. That supports a large change's direction, and not its size. The other quantities are unchecked. Measured with Sr alone, in other stacks: the most negative of five caps of unknown dose (Kirsch et al., Applied Physics Letters, 2008), whose shifts were 0.25 to 0.6 V in size (Sivasubramani et al., VLSI Symposium 2007).", "limits": "There is no silicon channel, gate metal or fixed charge, and the layer was put at the interface by hand. The potentials have no explicit long-range electrostatics. PET-MAD's energies favour large dipoles more than r²SCAN's do, so it probably exaggerates differences between layers. The slab's free faces can set its gap. The melt's height is fixed by an assumed volume for each oxide, which the added thickness mostly repeats.", "note": "This is one small glass. Its step scatters from glass to glass by 0.6 to 1.2 V, depending on the layer, so only the mean of many is a prediction. A state's shares are as the DFT code divides it among the atoms, and another division would give other shares.", "zero_of_the_shifts": "The blank only adds HfO₂ to HfO₂, which should shift nothing, yet its vacuum step lies 0.26 ± 0.05 V from that of the stack with no layer, for an unknown cause. So the zero of these shifts is unsure by about that much, and those from the blank were mostly more negative than the measured ones.", "threshold_shift_of_all_cells_V": {"mean": -0.465, "standard_error": 0.065, "cells": 127, "mean_from_the_stack_with_no_layer": -0.205}, "r2SCAN": {"vacuum_step_hafnia_less_silica_eV": -1.887, "slab_gap_eV": 3.478, "highest_filled_state_shares": {"O": 0.94, "Si": 0.04, "Hf": 0.0, "Sr": 0.01, "Ta": 0.0}, "lowest_empty_state_shares": {"O": 0.38, "Si": 0.0, "Hf": 0.2, "Sr": 0.0, "Ta": 0.42}, "threshold_shift_V": 1.12, "largest_force_left_eV_per_angstrom": 0.067, "dopants": {"Sr": {"effective_coordination_number": 4.03, "oxygen_bond_angstrom": 2.506, "share_of_its_oxygens_on_Si": 0.6, "share_of_its_oxygens_on_Hf": 0.3}, "Ta": {"effective_coordination_number": 5.12, "oxygen_bond_angstrom": 1.945, "share_of_its_oxygens_on_Si": 0.15, "share_of_its_oxygens_on_Hf": 0.67}}, "Si_O_Si_bridges": 45, "oxygens_on_one_Si": 6, "O_O_bonds": 0}, "structure_from_the_learned_potentials": {"cell_angstrom": [10.5, 10.5, 30.0], "elements": "O Si Si O O Si Si O O Si O O O O O O Si Si O O O O O Si O O O O O Si O O Si Si Si O O O O O Si O Si O O Si O Si O O O O O O Si Si Si O Si O Si O O O O O Si Si Si O O O O O Hf O O O O O Hf O Hf O Hf O O O O Hf O O O O O Hf O Hf Hf O Hf O O Hf Hf O O O O Hf O O Hf O O Hf Hf O Hf Hf O Hf Hf O O O Hf O O O O Hf O Hf O O Hf Hf O O O O O O O O Sr O O Ta O O Ta O O O Sr O O Ta Ta O O Ta O O O Ta O", "tags": "1000100101101101111100110000111110100111001011001001100111001011001001112222122121212212112222211222212112121122122112121111112121122112221111111111111111111111111111111", "positions_angstrom": [[0.651, 3.629, 10.834], [0.858, 0.258, 6.732], [0.683, 7.931, 6.384], [0.767, 7.976, 8.015], [6.873, 2.858, 12.992], [5.648, 7.048, 6.639], [1.409, 3.101, 6.797], [4.44, 5.617, 13.052], [6.904, 7.275, 5.587], [2.942, 1.377, 12.27], [0.151, 8.558, 12.079], [8.52, 2.298, 8.26], [4.308, 2.299, 12.602], [6.094, 0.33, 12.195], [2.857, 6.079, 8.104], [3.504, 10.34, 12.294], [3.859, 8.954, 13.062], [5.734, 1.651, 13.051], [8.396, 7.692, 11.324], [1.967, 9.0, 10.291], [10.346, 3.455, 6.539], [1.143, 9.414, 5.85], [1.802, 1.601, 13.338], [9.349, 8.944, 11.158], [4.306, 6.373, 5.983], [8.108, 4.556, 7.038], [7.948, 8.412, 7.671], [8.141, 2.042, 5.787], [8.424, 10.238, 11.498], [7.666, 2.615, 9.573], [9.109, 5.168, 11.71], [1.645, 6.544, 10.654], [5.04, 6.523, 11.91], [8.178, 8.204, 6.051], [6.937, 0.051, 10.852], [1.36, 10.481, 8.255], [1.685, 6.778, 5.856], [2.52, 1.805, 10.727], [6.508, 9.43, 9.73], [2.533, 8.011, 12.793], [8.206, 0.493, 6.34], [6.148, 6.028, 7.787], [8.242, 3.025, 13.884], [6.993, 0.261, 7.435], [8.359, 4.508, 14.563], [1.598, 7.959, 11.496], [1.627, 2.932, 8.384], [8.802, 3.104, 6.863], [9.911, 9.305, 9.699], [5.395, 8.51, 7.368], [6.852, 3.969, 9.289], [8.731, 2.763, 10.734], [4.238, 6.583, 10.448], [9.749, 0.4, 6.854], [2.838, 5.842, 6.51], [1.944, 3.118, 9.979], [8.049, 6.173, 10.981], [6.543, 5.994, 11.486], [6.639, 9.308, 8.104], [1.596, 1.596, 6.164], [9.736, 3.677, 11.56], [2.412, 4.269, 6.224], [5.092, 8.118, 12.409], [6.722, 1.416, 10.013], [9.667, 7.594, 5.861], [8.064, 9.692, 5.345], [2.933, 5.922, 9.768], [0.899, 9.18, 9.106], [7.376, 5.182, 8.356], [8.299, 6.026, 9.369], [0.128, 6.168, 15.943], [2.996, 4.334, 10.048], [4.58, 6.535, 22.843], [4.25, 8.285, 24.654], [3.101, 10.035, 24.228], [7.058, 4.785, 24.608], [8.41, 4.898, 20.801], [9.503, 8.288, 24.651], [7.101, 10.039, 22.648], [3.25, 8.278, 20.715], [0.437, 1.285, 23.122], [3.192, 4.719, 20.387], [5.694, 4.784, 23.13], [7.14, 8.604, 18.903], [3.104, 3.035, 24.226], [1.806, 4.791, 24.604], [7.114, 9.926, 15.829], [7.107, 6.529, 22.646], [0.7, 8.209, 20.693], [1.982, 10.036, 20.37], [4.577, 3.035, 22.835], [4.576, 10.038, 22.844], [9.828, 6.539, 22.838], [1.805, 1.285, 24.594], [9.502, 4.791, 24.655], [2.004, 2.895, 20.5], [3.937, 5.171, 17.006], [8.357, 6.536, 24.231], [5.692, 1.288, 23.133], [9.5, 1.281, 24.65], [8.356, 3.036, 24.236], [5.154, 0.896, 17.273], [1.852, 3.039, 22.642], [9.842, 4.731, 19.377], [4.557, 4.876, 18.866], [7.107, 3.036, 22.65], [6.234, 1.393, 20.898], [9.828, 3.039, 22.846], [0.777, 1.297, 21.031], [1.848, 2.37, 17.115], [9.822, 10.036, 22.833], [7.061, 8.285, 24.6], [9.597, 8.635, 19.383], [1.852, 10.032, 22.641], [1.856, 6.535, 22.642], [7.14, 3.277, 20.607], [7.335, 6.634, 20.51], [4.246, 1.29, 24.654], [7.046, 9.894, 20.605], [3.104, 6.534, 24.229], [5.92, 4.858, 21.024], [4.781, 1.459, 19.145], [2.061, 6.489, 20.439], [5.269, 10.057, 19.63], [0.701, 4.745, 20.972], [3.254, 2.8, 18.582], [0.443, 4.79, 23.127], [3.14, 9.572, 18.561], [1.809, 8.287, 24.598], [0.029, 1.526, 16.856], [2.544, 0.608, 16.311], [8.355, 10.035, 24.23], [7.058, 1.29, 24.609], [2.058, 6.02, 16.957], [1.009, 5.873, 18.679], [4.248, 4.781, 24.649], [0.441, 8.289, 23.123], [5.69, 8.287, 23.13], [8.426, 8.322, 21.043], [3.245, 1.205, 20.52], [5.836, 8.136, 21.025], [9.004, 6.636, 19.163], [7.597, 6.841, 16.162], [9.022, 4.41, 17.491], [3.295, 6.78, 18.783], [0.51, 10.268, 18.949], [4.425, 4.07, 14.725], [5.117, 8.533, 17.284], [5.56, 1.289, 14.597], [4.657, 8.23, 19.285], [2.351, 7.976, 16.419], [0.708, 2.89, 18.856], [3.49, 9.447, 16.519], [8.748, 0.047, 19.802], [9.65, 2.954, 13.034], [8.035, 1.3, 17.647], [0.045, 0.686, 14.5], [9.16, 8.849, 17.366], [1.864, 4.036, 16.143], [9.659, 1.341, 18.588], [7.347, 8.564, 16.979], [8.32, 1.795, 14.913], [8.897, 2.777, 19.676], [8.932, 5.502, 16.042], [4.002, 9.23, 14.669], [5.78, 6.488, 19.063], [6.342, 3.299, 16.184], [6.68, 1.53, 16.195], [5.828, 3.223, 19.028]]}, "structure_after_r2SCAN": {"cell_angstrom": [10.5, 10.5, 30.0], "elements": "O Si Si O O Si Si O O Si O O O O O O Si Si O O O O O Si O O O O O Si O O Si Si Si O O O O O Si O Si O O Si O Si O O O O O O Si Si Si O Si O Si O O O O O Si Si Si O O O O O Hf O O O O O Hf O Hf O Hf O O O O Hf O O O O O Hf O Hf Hf O Hf O O Hf Hf O O O O Hf O O Hf O O Hf Hf O Hf Hf O Hf Hf O O O Hf O O O O Hf O Hf O O Hf Hf O O O O O O O O Sr O O Ta O O Ta O O O Sr O O Ta Ta O O Ta O O O Ta O", "tags": "1000100101101101111100110000111110100111001011001001100111001011001001112222122121212212112222211222212112121122122112121111112121122112221111111111111111111111111111111", "positions_angstrom": [[0.736, 3.621, 10.865], [0.858, 0.258, 6.732], [0.683, 7.931, 6.384], [0.767, 7.976, 8.015], [6.886, 2.819, 12.853], [5.648, 7.048, 6.639], [1.409, 3.101, 6.797], [4.46, 5.558, 12.969], [6.904, 7.275, 5.587], [2.97, 1.301, 12.142], [0.193, 8.523, 12.069], [8.52, 2.298, 8.26], [4.318, 2.257, 12.42], [6.131, 0.266, 12.199], [2.857, 6.079, 8.104], [3.57, 10.279, 12.143], [3.918, 8.926, 12.962], [5.725, 1.64, 12.941], [8.423, 7.671, 11.335], [1.982, 8.975, 10.27], [10.346, 3.455, 6.539], [1.143, 9.414, 5.85], [1.834, 1.481, 13.224], [9.381, 8.917, 11.166], [4.306, 6.373, 5.983], [8.108, 4.556, 7.038], [7.948, 8.412, 7.671], [8.141, 2.042, 5.787], [8.467, 10.214, 11.527], [7.682, 2.624, 9.574], [9.188, 5.17, 11.692], [1.691, 6.508, 10.636], [5.091, 6.474, 11.856], [8.178, 8.204, 6.051], [6.984, 0.022, 10.858], [1.36, 10.481, 8.255], [1.685, 6.778, 5.856], [2.529, 1.736, 10.618], [6.548, 9.414, 9.734], [2.592, 7.976, 12.738], [8.206, 0.493, 6.34], [6.148, 6.028, 7.787], [8.224, 2.987, 13.78], [6.993, 0.261, 7.435], [8.314, 4.478, 14.425], [1.63, 7.923, 11.463], [1.627, 2.932, 8.384], [8.802, 3.104, 6.863], [9.916, 9.302, 9.708], [5.395, 8.51, 7.368], [6.852, 3.969, 9.289], [8.799, 2.798, 10.681], [4.294, 6.561, 10.397], [9.749, 0.4, 6.854], [2.838, 5.842, 6.51], [1.988, 3.102, 9.956], [8.099, 6.151, 10.968], [6.599, 5.941, 11.467], [6.639, 9.308, 8.104], [1.596, 1.596, 6.164], [9.801, 3.674, 11.539], [2.412, 4.269, 6.224], [5.157, 8.063, 12.37], [6.78, 1.407, 10.052], [9.667, 7.594, 5.861], [8.064, 9.692, 5.345], [2.976, 5.892, 9.749], [0.899, 9.18, 9.106], [7.376, 5.182, 8.356], [8.329, 6.012, 9.357], [0.093, 6.181, 15.763], [3.058, 4.303, 10.03], [4.462, 6.461, 22.659], [4.131, 8.211, 24.47], [2.983, 9.961, 24.044], [6.94, 4.711, 24.424], [8.301, 4.829, 20.62], [9.384, 8.214, 24.467], [6.983, 9.965, 22.465], [3.148, 8.218, 20.568], [0.319, 1.212, 22.938], [3.086, 4.653, 20.218], [5.576, 4.711, 22.946], [7.15, 8.558, 18.74], [2.986, 2.961, 24.042], [1.688, 4.717, 24.42], [7.02, 9.895, 15.663], [6.989, 6.455, 22.463], [0.593, 8.141, 20.516], [1.881, 9.953, 20.188], [4.459, 2.961, 22.651], [4.457, 9.964, 22.66], [9.71, 6.465, 22.654], [1.687, 1.212, 24.41], [9.384, 4.717, 24.471], [1.909, 2.829, 20.328], [3.852, 5.114, 16.871], [8.239, 6.462, 24.047], [5.574, 1.214, 22.949], [9.382, 1.207, 24.466], [8.237, 2.962, 24.052], [5.06, 0.809, 17.114], [1.734, 2.965, 22.458], [9.744, 4.674, 19.2], [4.476, 4.802, 18.719], [6.989, 2.962, 22.466], [6.13, 1.322, 20.726], [9.71, 2.966, 22.662], [0.648, 1.242, 20.827], [1.755, 2.354, 16.951], [9.703, 9.962, 22.649], [6.942, 8.211, 24.416], [9.482, 8.569, 19.182], [1.734, 9.959, 22.457], [1.738, 6.461, 22.458], [7.043, 3.203, 20.426], [7.252, 6.57, 20.333], [4.128, 1.216, 24.47], [6.978, 9.831, 20.428], [2.986, 6.46, 24.045], [5.809, 4.78, 20.834], [4.674, 1.369, 18.989], [1.953, 6.426, 20.266], [5.212, 9.977, 19.454], [0.597, 4.678, 20.794], [3.159, 2.729, 18.422], [0.324, 4.716, 22.943], [3.063, 9.533, 18.419], [1.69, 8.214, 24.414], [-0.051, 1.474, 16.71], [2.469, 0.586, 16.169], [8.237, 9.961, 24.046], [6.94, 1.216, 24.425], [1.99, 6.011, 16.798], [0.92, 5.831, 18.506], [4.13, 4.707, 24.465], [0.323, 8.215, 22.939], [5.572, 8.213, 22.946], [8.331, 8.248, 20.881], [3.139, 1.126, 20.367], [5.738, 8.06, 20.842], [8.914, 6.567, 18.987], [7.532, 6.814, 15.978], [9.0, 4.381, 17.298], [3.206, 6.726, 18.633], [0.426, 10.187, 18.763], [4.367, 4.0, 14.626], [5.068, 8.492, 17.169], [5.472, 1.366, 14.495], [4.568, 8.155, 19.14], [2.36, 7.958, 16.262], [0.622, 2.849, 18.688], [3.466, 9.461, 16.378], [8.683, -0.004, 19.66], [9.667, 2.902, 12.989], [7.958, 1.214, 17.519], [0.005, 0.623, 14.34], [9.088, 8.804, 17.166], [1.771, 4.009, 15.988], [9.604, 1.28, 18.445], [7.258, 8.522, 16.797], [8.252, 1.759, 14.814], [8.799, 2.727, 19.495], [8.901, 5.504, 15.875], [4.036, 9.258, 14.557], [5.699, 6.432, 18.886], [6.293, 3.274, 16.136], [6.622, 1.507, 16.089], [5.726, 3.131, 18.866]]}, "run_times": ["melt and quench of 2 cells with the learned potential PET-MAD, 64 runs (169 atoms): 2,132 to 3,980 s each on 4 vCPUs (AMD EPYC, Intel Xeon).", "r²SCAN relaxation, 128 runs (169 atoms): 130 to 752 s each on 16 vCPUs (AMD EPYC, Intel Xeon).", "HSE06 single point, 4 runs (169 atoms): 419 to 652 s each on 16 vCPUs (AMD EPYC)."]}